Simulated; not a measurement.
{"formula": "Pd3Pt12Ga", "space_group": "P4/mmm", "property": "magnetic moments under pressure", "method": {"name": "r²SCAN, from cells of slightly less and more volume with the shape and atoms relaxed, at 0 K", "program": "dft", "known_error": "In our tests of r²SCAN on three strongly magnetic metals, the net moment's fall with pressure was within 12% of the measured one in two of them, but three times too small in YFe₂, and in 29 crystals whose d ln m/d ln V was 1 or more, another meta-GGA found no magnetic order in half, and typically differed by a factor of two in the rest."}, "notes": ["The values leave out spin–orbit coupling."], "caution": "The crystal's structure or ground state is in some doubt; see the notes after the results.", "structure": {"cell": {"a": 3.926, "c": 15.678}, "sites": [["Pd", "1a", 0, 0, 0], ["Pd", "2g", 0, 0, 0.2508], ["Pt", "1c", 0.5, 0.5, 0], ["Pt", "1d", 0.5, 0.5, 0.5], ["Pt", "2h", 0.5, 0.5, 0.2519], ["Pt", "4i", 0, 0.5, 0.1251], ["Pt", "4i", 0, 0.5, 0.3784], ["Ga", "1b", 0, 0, 0.5]], "relaxed_in": "r²SCAN", "starting_structure": "a calculated one from the Alexandria database"}, "values": {"log_moment_slope_with_log_volume": 8.5, "hydrostatic_bulk_modulus_GPa": 247}, "ground_state": {"method": "r²SCAN", "program": "dft", "energy_above_hull_meV_per_atom": 8, "magnetic_order": "antiferromagnetic", "kind_of_order_is_decided_in_this_method": false}, "notes_on_the_results": {"notes": ["With 2% less and more volume (steps of 0.02 in ln V), and the shape and atoms relaxed, in the same magnetic order, the pressure changes by +5.21 and −4.66 GPa, which is a bulk modulus of 247 GPa. Each 1% of volume changes a by 0.34% and c by 0.32%.", "The integral of the spin density's size, which is 0.11 μB per atom, changes by −16.28% when squeezed and by +17.73% when stretched, so d ln m/d ln V is 8.50.", "The remaining notes are on the crystal's structure and ground state.", "The magnetic order is undecided, since the lowest states are too close to rank with confidence. DFT often gives a metal weak moments that the real one lacks, so this one's may not be real.", "The moments vanish in a run with spin–orbit coupling, so the magnetic order that is given may exist only without it."]}, "run_times": {"this_property": ["r²SCAN relaxation in a fixed cell, 7 runs (32 atoms, 196 k-points, spin-polarised): from 85 s (1 step) to 5.8 min (2 steps) on 16 vCPUs (Intel Xeon), summing to 19 min."]}}